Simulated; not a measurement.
{"material": "amorphous Ti₀.₉Dy₀.₁O₁.₉₅ on Ga₂AsP", "family": "amorphous insulators on silicon, germanium and other cubic channels", "design": {"channel": "Ga2AsP", "host": "Ti", "guest": "Dy", "share": 0.1, "nitrogen": 0}, "what": "one periodic stack of amorphous Ti₀.₉Dy₀.₁O₁.₉₅ and Ga₂AsP(001), with two interfaces", "formula": "Dy4Ga48Ti38As20O94P20", "method": "A stack is periodic, with two abrupt interfaces on Ga₂AsP(001), and has no native oxide, interlayer, hydrogen or fixed charge. Both of the channel's faces end in Ga. The insulator has just enough extra anions to take the electrons of the faces' cut bonds. The channel is an unstrained, ordered cell of eight atoms, and not a random alloy. The insulator was melted and quenched between the faces by the learned potential PET-MAD, with every mass set to 25 u, under restraints that keep the channel whole, its back bonds free of anions, the anions apart and the film unpolarised. Then r²SCAN relaxed it for up to about eight steps at one k-point, with the channel's inner planes held, and lined up the two sides by the potentials at their atoms. The insulator's edges are medians over 6 cells of the glass alone, which PET-MAD quenched and r²SCAN relaxed. They are from PBE0 with 1/ε∞ of exact exchange, in one snapshot of PET-MAD's zero-point and 300 K vibrations. The channel's edges are HSE06's at r²SCAN's lattice, with the valence edge raised as spin–orbit coupling raises r²SCAN's. The code is our DFT code, but for the channel's lattice and spin–orbit shift and the glass's ε∞, which are VASP's.", "check_against_measurements": {"summary": "This method failed its check, against internal photoemission from one group on 12 channels and photoemission from seven groups on silicon. Between channels, a change in the insulator's conduction edge over the channel's valence edge was 0.68 eV off (root mean square), where 0.5 was allowed and predicting no change gives 0.70. A change of insulator was 0.69 eV off for electrons, against 0.64, and 0.87 for holes, against 0.92. Without silica, both were about twice as far off as predicting no change. Against internal photoemission, the conduction edges of insulators other than silica lay 0.5 eV too low on silicon, on average, and 0.5 eV too high on germanium. Barriers for holes were 0.7 eV too high on average, and Al₂O₃'s and HfO₂'s on silicon 0.9 to 2.3 eV too high. Nine of the alloy channels weren't compared, SiGe among them. The channel's gap, which the barrier for electrons subtracts, is unchecked, as are the density, the permittivity and the bonds.", "properties": {}}, "known_limit": "Where our DFT code holds a lanthanide's 4f shell in the core, it uses pslibrary's PAW files with an added f projector. That projector was set by agreement with VASP, so a repeat in VASP isn't wholly independent.", "caveats": ["The potential feels no long-range field, and it sets where the ions near the interface end up, and so the interface's dipole. Melting eight pairs again in r²SCAN moved their mean barriers by up to 0.7 eV, and the standard errors leave that out.", "A stack has a gap if r²SCAN gives it over 0.3 eV at its one k-point. The others are averaged in, and the mean is unsound if they are the majority.", "The learned potential treated Dy as Y. DFT has Dy with its 4f shell in the core, so the edges leave out any 4f levels.", "By our own rule, a cell is partly crystallised if its cations' strongest Bragg peak is over half a perfect crystal's. Glassy ones have 0.15 to 0.4 of it, and some lie between.", "The hybrid's gaps of these glasses can miss those of real films by about 2 eV either way. Silica's is 9.9 eV against a measured 8.9 (Afanas'ev and Stesmans, 2000)."], "this_stack": {"electron_barrier_ev": 0.038, "hole_barrier_ev": 2.701, "r2scan_gap_at_one_k_point_ev": 1.233}, "mean_of_all_stacks": {"electron_barrier_ev": 0.248, "hole_barrier_ev": 2.492, "percent_with_a_gap": 100.0}, "partly_crystallised": false, "strongest_bragg_peak_of_the_cations": 0.351, "mean_atom_of_the_channel_faces": {"bonds_to_insulator_anions": 2.062, "bonds_to_insulator_cations": 0.125, "bonds_along_the_face": 0.0, "share_with_under_four_bonds": 0.0}, "largest_force_left_ev_angstrom": 0.079, "quench_ps": 13.8, "structure_from_learned_potential": {"lattice_angstrom": [[11.115, 0.0, 0.0], [0.0, 11.115, 0.0], [0.0, 0.0, 30.465]], "sites_fractional": [["Ga", 0.0053, 0.0123, 0.4501], ["Ga", 0.215, 0.2267, 0.4534], ["Ga", 0.9872, 0.4833, 0.4507], ["Ga", 0.2531, 0.7628, 0.4659], ["Ga", 0.498, 0.9647, 0.4719], ["Ga", 0.7743, 0.2639, 0.4533], ["Ga", 0.4987, 0.4685, 0.4659], ["Ga", 0.8089, 0.7896, 0.4623], ["P", 0.1219, 0.3706, 0.4082], ["As", 0.378, 0.1137, 0.4162], ["P", 0.1284, 0.8726, 0.4129], ["As", 0.3687, 0.6126, 0.4209], ["P", 0.6234, 0.3697, 0.4135], ["As", 0.874, 0.128, 0.4037], ["P", 0.6302, 0.8687, 0.417], ["As", 0.8742, 0.6298, 0.4097], ["Ga", 0.0055, 0.2508, 0.3616], ["Ga", 0.2488, 0.0012, 0.3665], ["Ga", 0.0074, 0.7509, 0.3649], ["Ga", 0.2472, 0.5017, 0.3668], ["Ga", 0.4981, 0.2435, 0.3675], ["Ga", 0.737, 0.995, 0.3658], ["Ga", 0.504, 0.7433, 0.3708], ["Ga", 0.7415, 0.5014, 0.366], ["P", 0.125, 0.125, 0.3192], ["As", 0.375, 0.375, 0.3192], ["P", 0.125, 0.625, 0.3192], ["As", 0.375, 0.875, 0.3192], ["P", 0.625, 0.125, 0.3192], ["As", 0.875, 0.375, 0.3192], ["P", 0.625, 0.625, 0.3192], ["As", 0.875, 0.875, 0.3192], ["Ga", 0.0044, 0.0, 0.2736], ["Ga", 0.2456, 0.25, 0.2736], ["Ga", 0.0044, 0.5, 0.2736], ["Ga", 0.2456, 0.75, 0.2736], ["Ga", 0.5044, 0.0, 0.2736], ["Ga", 0.7456, 0.25, 0.2736], ["Ga", 0.5044, 0.5, 0.2736], ["Ga", 0.7456, 0.75, 0.2736], ["P", 0.125, 0.375, 0.228], ["As", 0.375, 0.125, 0.228], ["P", 0.125, 0.875, 0.228], ["As", 0.375, 0.625, 0.228], ["P", 0.625, 0.375, 0.228], ["As", 0.875, 0.125, 0.228], ["P", 0.625, 0.875, 0.228], ["As", 0.875, 0.625, 0.228], ["Ga", 0.0044, 0.25, 0.1824], ["Ga", 0.2456, 0.0, 0.1824], ["Ga", 0.0044, 0.75, 0.1824], ["Ga", 0.2456, 0.5, 0.1824], ["Ga", 0.5044, 0.25, 0.1824], ["Ga", 0.7456, 0.0, 0.1824], ["Ga", 0.5044, 0.75, 0.1824], ["Ga", 0.7456, 0.5, 0.1824], ["P", 0.125, 0.125, 0.1368], ["As", 0.375, 0.375, 0.1368], ["P", 0.125, 0.625, 0.1368], ["As", 0.375, 0.875, 0.1368], ["P", 0.625, 0.125, 0.1368], ["As", 0.875, 0.375, 0.1368], ["P", 0.625, 0.625, 0.1368], ["As", 0.875, 0.875, 0.1368], ["Ga", 0.0046, 0.004, 0.0917], ["Ga", 0.2474, 0.2507, 0.0899], ["Ga", 0.0061, 0.5021, 0.0863], ["Ga", 0.2411, 0.7509, 0.0916], ["Ga", 0.508, 0.0024, 0.0899], ["Ga", 0.7424, 0.2546, 0.0902], ["Ga", 0.501, 0.5003, 0.0891], ["Ga", 0.753, 0.742, 0.0903], ["P", 0.141, 0.383, 0.0434], ["As", 0.3837, 0.1339, 0.0418], ["P", 0.1237, 0.88, 0.0453], ["As", 0.3581, 0.6202, 0.0463], ["P", 0.6273, 0.3805, 0.0415], ["As", 0.8757, 0.1299, 0.0472], ["P", 0.634, 0.8707, 0.0486], ["As", 0.8757, 0.6318, 0.0338], ["Ga", 0.0084, 0.2588, 0.006], ["Ga", 0.2702, 0.9817, 0.0037], ["Ga", 0.9971, 0.7872, 0.9911], ["Ga", 0.2705, 0.4923, 0.9846], ["Ga", 0.4923, 0.278, 0.9927], ["Ga", 0.7703, 0.9824, 0.0039], ["Ga", 0.4957, 0.7508, 0.0104], ["Ga", 0.7098, 0.5299, 0.9907], ["O", 0.355, 0.0449, 0.7768], ["O", 0.2168, 0.2528, 0.7453], ["O", 0.7812, 0.772, 0.7284], ["Ti", 0.0589, 0.1515, 0.7302], ["Ti", 0.1234, 0.1485, 0.5419], ["O", 0.35, 0.6163, 0.9382], ["O", 0.709, 0.8167, 0.6411], ["O", 0.513, 0.8822, 0.6835], ["O", 0.6246, 0.6148, 0.5936], ["O", 0.6834, 0.4125, 0.8261], ["O", 0.1222, 0.9921, 0.5369], ["Ti", 0.6869, 0.4487, 0.7532], ["O", 0.8224, 0.9991, 0.579], ["O", 0.0795, 0.1424, 0.4762], ["Ti", 0.3605, 0.8344, 0.6621], ["Ti", 0.096, 0.8953, 0.71], ["Ti", 0.1979, 0.6652, 0.9083], ["O", 0.4173, 0.4177, 0.9728], ["Ti", 0.2127, 0.1102, 0.6377], ["O", 0.4903, 0.2208, 0.5912], ["O", 0.3745, 0.2695, 0.8246], ["O", 0.6848, 0.4822, 0.9319], ["O", 0.538, 0.5239, 0.7575], ["O", 0.2468, 0.2545, 0.5128], ["Ti", 0.0287, 0.6582, 0.5332], ["O", 0.6678, 0.02, 0.7417], ["Ti", 0.5463, 0.4827, 0.5573], ["O", 0.5355, 0.4209, 0.6353], ["O", 0.318, 0.506, 0.6742], ["O", 0.8706, 0.9477, 0.4806], ["Ti", 0.8997, 0.6581, 0.7336], ["Ti", 0.4002, 0.2132, 0.5406], ["O", 0.3762, 0.8588, 0.4888], ["O", 0.9363, 0.895, 0.8367], ["Ti", 0.6806, 0.892, 0.7029], ["Ti", 0.6724, 0.2439, 0.8175], ["O", 0.5787, 0.6384, 0.9761], ["Ti", 0.6138, 0.0776, 0.9157], ["O", 0.6984, 0.4006, 0.5646], ["O", 0.0651, 0.7167, 0.7086], ["O", 0.8955, 0.9135, 0.9693], ["Dy", 0.7693, 0.502, 0.628], ["O", 0.1539, 0.047, 0.6933], ["O", 0.2682, 0.5859, 0.8514], ["Ti", 0.9205, 0.7279, 0.8457], ["O", 0.1473, 0.5002, 0.94], ["O", 0.8354, 0.5185, 0.7553], ["Ti", 0.3244, 0.8836, 0.7777], ["O", 0.1303, 0.4743, 0.7121], ["O", 0.2517, 0.0106, 0.9428], ["O", 0.1664, 0.4087, 0.6152], ["O", 0.264, 0.6226, 0.7664], ["O", 0.9062, 0.5164, 0.5623], ["O", 0.0956, 0.1654, 0.968], ["O", 0.0051, 0.8819, 0.6574], ["Ti", 0.5654, 0.7363, 0.6253], ["O", 0.8145, 0.1941, 0.827], ["O", 0.8843, 0.3457, 0.6295], ["O", 0.9899, 0.6787, 0.7864], ["Ti", 0.7695, 0.0277, 0.5219], ["Ti", 0.8575, 0.3785, 0.5419], ["O", 0.7898, 0.0002, 0.6755], ["Ti", 0.4974, 0.5459, 0.9278], ["O", 0.5687, 0.5654, 0.5088], ["Ti", 0.2539, 0.549, 0.6133], ["O", 0.5677, 0.615, 0.8768], ["O", 0.0618, 0.6536, 0.8661], ["O", 0.6805, 0.2754, 0.7552], ["Ti", 0.2425, 0.3444, 0.6955], ["O", 0.4588, 0.426, 0.885], ["Ti", 0.7221, 0.5227, 0.872], ["O", 0.9058, 0.6132, 0.6681], ["O", 0.0715, 0.138, 0.6068], ["O", 0.1033, 0.2546, 0.6752], ["O", 0.1792, 0.8795, 0.8076], ["O", 0.239, 0.7025, 0.6532], ["O", 0.433, 0.0729, 0.5161], ["O", 0.7621, 0.1868, 0.5075], ["Ti", 0.2089, 0.612, 0.7104], ["O", 0.8734, 0.7723, 0.9015], ["O", 0.1074, 0.741, 0.9495], ["O", 0.6352, 0.9526, 0.5106], ["Ti", 0.14, 0.5916, 0.8122], ["Ti", 0.4305, 0.2712, 0.8845], ["Dy", 0.4397, 0.6053, 0.8177], ["Ti", 0.4969, 0.2641, 0.6487], ["O", 0.7813, 0.6407, 0.838], ["O", 0.3792, 0.5339, 0.5789], ["O", 0.8666, 0.39, 0.4795], ["O", 0.4336, 0.3456, 0.7059], ["O", 0.675, 0.4739, 0.6945], ["O", 0.4704, 0.359, 0.515], ["Ti", 0.8498, 0.9038, 0.6245], ["Ti", 0.0751, 0.9964, 0.8263], ["O", 0.764, 0.0227, 0.896], ["O", 0.3915, 0.8598, 0.9813], ["O", 0.6339, 0.1956, 0.6711], ["O", 0.2846, 0.7996, 0.8892], ["O", 0.2904, 0.2394, 0.9122], ["O", 0.5761, 0.1797, 0.86], ["Ti", 0.0317, 0.3054, 0.6171], ["O", 0.4988, 0.9678, 0.9015], ["O", 0.0712, 0.1563, 0.795], ["O", 0.0956, 0.4444, 0.8063], ["O", 0.9153, 0.765, 0.5988], ["Ti", 0.1557, 0.1453, 0.9143], ["Dy", 0.2983, 0.9161, 0.5533], ["Ti", 0.3632, 0.9022, 0.9229], ["O", 0.2772, 0.951, 0.6332], ["O", 0.4381, 0.7911, 0.7979], ["Ti", 0.0208, 0.7089, 0.6398], ["O", 0.4323, 0.8078, 0.6022], ["O", 0.6537, 0.0532, 0.9717], ["O", 0.2755, 0.1253, 0.5767], ["Ti", 0.0064, 0.4169, 0.9218], ["O", 0.1069, 0.6331, 0.5936], ["O", 0.3244, 0.221, 0.6555], ["Ti", 0.2719, 0.1712, 0.8001], ["Ti", 0.7398, 0.143, 0.7119], ["O", 0.0551, 0.2834, 0.8906], ["O", 0.9961, 0.2801, 0.554], ["O", 0.1727, 0.7543, 0.5195], ["Ti", 0.8947, 0.9347, 0.9029], ["O", 0.0184, 0.9758, 0.7508], ["O", 0.2702, 0.8479, 0.7188], ["O", 0.4917, 0.6584, 0.6705], ["O", 0.2147, 0.0868, 0.8497], ["O", 0.9036, 0.189, 0.7226], ["Dy", 0.9659, 0.3174, 0.8282], ["O", 0.9297, 0.3674, 0.9688], ["O", 0.0355, 0.0259, 0.8892], ["Ti", 0.4979, 0.4936, 0.6913], ["O", 0.0737, 0.5451, 0.4959], ["O", 0.8993, 0.7223, 0.5067], ["O", 0.5264, 0.2189, 0.937], ["O", 0.8898, 0.4556, 0.8801]]}, "structure_after_r2scan": {"lattice_angstrom": [[11.115, 0.0, 0.0], [0.0, 11.115, 0.0], [0.0, 0.0, 30.465]], "sites_fractional": [["Ga", 0.0034, 0.0118, 0.4496], ["Ga", 0.2131, 0.2262, 0.4531], ["Ga", 0.9884, 0.4827, 0.4515], ["Ga", 0.2547, 0.7626, 0.4655], ["Ga", 0.4974, 0.9643, 0.4708], ["Ga", 0.7737, 0.2638, 0.4526], ["Ga", 0.4963, 0.4674, 0.4643], ["Ga", 0.8137, 0.7869, 0.4625], ["P", 0.1218, 0.371, 0.4083], ["As", 0.378, 0.1143, 0.4168], ["P", 0.1287, 0.8722, 0.4132], ["As", 0.369, 0.6126, 0.4204], ["P", 0.6235, 0.3698, 0.4129], ["As", 0.8732, 0.1281, 0.4032], ["P", 0.6317, 0.867, 0.4172], ["As", 0.8762, 0.6291, 0.41], ["Ga", 0.0057, 0.2508, 0.3615], ["Ga", 0.2485, 0.0011, 0.3666], ["Ga", 0.0082, 0.7508, 0.3649], ["Ga", 0.2468, 0.5017, 0.3664], ["Ga", 0.4986, 0.2432, 0.3671], ["Ga", 0.7361, 0.9939, 0.3656], ["Ga", 0.5052, 0.7439, 0.3703], ["Ga", 0.7419, 0.5014, 0.3659], ["P", 0.125, 0.125, 0.3192], ["As", 0.375, 0.375, 0.3192], ["P", 0.125, 0.625, 0.3192], ["As", 0.375, 0.875, 0.3192], ["P", 0.625, 0.125, 0.3192], ["As", 0.875, 0.375, 0.3192], ["P", 0.625, 0.625, 0.3192], ["As", 0.875, 0.875, 0.3192], ["Ga", 0.0044, 0.0, 0.2736], ["Ga", 0.2456, 0.25, 0.2736], ["Ga", 0.0044, 0.5, 0.2736], ["Ga", 0.2456, 0.75, 0.2736], ["Ga", 0.5044, 0.0, 0.2736], ["Ga", 0.7456, 0.25, 0.2736], ["Ga", 0.5044, 0.5, 0.2736], ["Ga", 0.7456, 0.75, 0.2736], ["P", 0.125, 0.375, 0.228], ["As", 0.375, 0.125, 0.228], ["P", 0.125, 0.875, 0.228], ["As", 0.375, 0.625, 0.228], ["P", 0.625, 0.375, 0.228], ["As", 0.875, 0.125, 0.228], ["P", 0.625, 0.875, 0.228], ["As", 0.875, 0.625, 0.228], ["Ga", 0.0044, 0.25, 0.1824], ["Ga", 0.2456, 0.0, 0.1824], ["Ga", 0.0044, 0.75, 0.1824], ["Ga", 0.2456, 0.5, 0.1824], ["Ga", 0.5044, 0.25, 0.1824], ["Ga", 0.7456, 0.0, 0.1824], ["Ga", 0.5044, 0.75, 0.1824], ["Ga", 0.7456, 0.5, 0.1824], ["P", 0.125, 0.125, 0.1368], ["As", 0.375, 0.375, 0.1368], ["P", 0.125, 0.625, 0.1368], ["As", 0.375, 0.875, 0.1368], ["P", 0.625, 0.125, 0.1368], ["As", 0.875, 0.375, 0.1368], ["P", 0.625, 0.625, 0.1368], ["As", 0.875, 0.875, 0.1368], ["Ga", 0.004, 0.0045, 0.0917], ["Ga", 0.2491, 0.2476, 0.0906], ["Ga", 0.0042, 0.5041, 0.087], ["Ga", 0.24, 0.7506, 0.0915], ["Ga", 0.5077, 0.003, 0.0901], ["Ga", 0.7415, 0.2543, 0.0902], ["Ga", 0.5007, 0.5003, 0.0894], ["Ga", 0.7527, 0.7416, 0.0905], ["P", 0.1368, 0.3782, 0.0449], ["As", 0.3842, 0.1341, 0.0411], ["P", 0.1227, 0.8801, 0.0452], ["As", 0.3556, 0.6179, 0.0458], ["P", 0.6255, 0.3806, 0.0411], ["As", 0.873, 0.128, 0.0467], ["P", 0.6321, 0.8694, 0.0487], ["As", 0.8754, 0.6316, 0.0336], ["Ga", 0.0054, 0.256, 0.006], ["Ga", 0.2712, 0.9798, 0.0042], ["Ga", 0.9962, 0.7881, 0.9911], ["Ga", 0.2605, 0.4805, 0.9893], ["Ga", 0.4896, 0.2811, 0.992], ["Ga", 0.7668, 0.9803, 0.0037], ["Ga", 0.4948, 0.7487, 0.0105], ["Ga", 0.7095, 0.5286, 0.991], ["O", 0.3486, 0.0418, 0.7765], ["O", 0.2125, 0.2478, 0.7443], ["O", 0.7757, 0.7683, 0.7292], ["Ti", 0.0553, 0.1476, 0.7296], ["Ti", 0.1221, 0.1453, 0.5413], ["O", 0.3598, 0.632, 0.9329], ["O", 0.6978, 0.8205, 0.6418], ["O", 0.5071, 0.8798, 0.6886], ["O", 0.625, 0.6077, 0.5919], ["O", 0.686, 0.4051, 0.8275], ["O", 0.1262, 0.9891, 0.5364], ["Ti", 0.6847, 0.443, 0.7567], ["O", 0.8178, 0.0025, 0.5791], ["O", 0.0784, 0.1413, 0.4762], ["Ti", 0.3601, 0.8352, 0.6625], ["Ti", 0.0881, 0.8905, 0.7089], ["Ti", 0.1957, 0.6654, 0.9076], ["O", 0.4114, 0.4214, 0.9719], ["Ti", 0.2091, 0.109, 0.6369], ["O", 0.4827, 0.2328, 0.591], ["O", 0.3688, 0.2677, 0.8244], ["O", 0.689, 0.481, 0.932], ["O", 0.5343, 0.5191, 0.7594], ["O", 0.2441, 0.2529, 0.5128], ["Ti", 0.0355, 0.6575, 0.5334], ["O", 0.6657, 0.0173, 0.7431], ["Ti", 0.5439, 0.4741, 0.5558], ["O", 0.5434, 0.4189, 0.6378], ["O", 0.3185, 0.4992, 0.6741], ["O", 0.8698, 0.9453, 0.4806], ["Ti", 0.894, 0.6532, 0.7338], ["Ti", 0.3964, 0.2123, 0.5399], ["O", 0.3766, 0.8583, 0.4887], ["O", 0.9321, 0.8948, 0.8366], ["Ti", 0.6741, 0.8878, 0.7045], ["Ti", 0.674, 0.2365, 0.8189], ["O", 0.5782, 0.6361, 0.9763], ["Ti", 0.6074, 0.0744, 0.916], ["O", 0.6945, 0.3919, 0.5641], ["O", 0.0596, 0.7095, 0.7049], ["O", 0.8923, 0.9129, 0.9686], ["Dy", 0.7561, 0.4852, 0.6297], ["O", 0.1421, 0.0413, 0.691], ["O", 0.2628, 0.5826, 0.8508], ["Ti", 0.9178, 0.7279, 0.8458], ["O", 0.1542, 0.501, 0.9405], ["O", 0.8325, 0.5147, 0.7572], ["Ti", 0.3171, 0.8807, 0.7776], ["O", 0.128, 0.4703, 0.7099], ["O", 0.2507, 0.0075, 0.943], ["O", 0.1626, 0.409, 0.6154], ["O", 0.2576, 0.6194, 0.7653], ["O", 0.9017, 0.5108, 0.5659], ["O", 0.0938, 0.1642, 0.9679], ["O", 0.9922, 0.8756, 0.6565], ["Ti", 0.5661, 0.7275, 0.6238], ["O", 0.8159, 0.187, 0.8288], ["O", 0.8809, 0.3358, 0.6319], ["O", 0.9888, 0.6797, 0.785], ["Ti", 0.767, 0.0256, 0.521], ["Ti", 0.8549, 0.3779, 0.5416], ["O", 0.7839, 0.9987, 0.6762], ["Ti", 0.4934, 0.5464, 0.9286], ["O", 0.5672, 0.5603, 0.5083], ["Ti", 0.254, 0.5469, 0.6145], ["O", 0.571, 0.6098, 0.8757], ["O", 0.0586, 0.6519, 0.8656], ["O", 0.6802, 0.2703, 0.7569], ["Ti", 0.2394, 0.3407, 0.6947], ["O", 0.4534, 0.4276, 0.884], ["Ti", 0.7209, 0.5211, 0.8728], ["O", 0.8876, 0.6064, 0.6688], ["O", 0.0681, 0.1349, 0.6057], ["O", 0.1018, 0.2498, 0.6739], ["O", 0.1736, 0.8777, 0.8079], ["O", 0.2566, 0.6982, 0.6545], ["O", 0.4329, 0.0694, 0.5178], ["O", 0.7575, 0.1827, 0.5057], ["Ti", 0.2058, 0.6095, 0.7091], ["O", 0.8713, 0.7691, 0.9016], ["O", 0.1053, 0.7396, 0.9491], ["O", 0.6336, 0.95, 0.5104], ["Ti", 0.1354, 0.5901, 0.8113], ["Ti", 0.4276, 0.2719, 0.8842], ["Dy", 0.437, 0.6017, 0.8196], ["Ti", 0.4945, 0.2639, 0.6497], ["O", 0.783, 0.6369, 0.8375], ["O", 0.379, 0.5269, 0.5802], ["O", 0.8658, 0.3898, 0.4795], ["O", 0.4326, 0.3404, 0.7061], ["O", 0.6735, 0.4639, 0.698], ["O", 0.467, 0.3563, 0.513], ["Ti", 0.8394, 0.9066, 0.6245], ["Ti", 0.0711, 0.9959, 0.827], ["O", 0.7567, 0.0162, 0.8959], ["O", 0.3887, 0.8583, 0.9824], ["O", 0.629, 0.1906, 0.6717], ["O", 0.2719, 0.8042, 0.8871], ["O", 0.2894, 0.2372, 0.9125], ["O", 0.5719, 0.1764, 0.8603], ["Ti", 0.0275, 0.3035, 0.6163], ["O", 0.4927, 0.9633, 0.902], ["O", 0.0685, 0.1538, 0.795], ["O", 0.0897, 0.4436, 0.8046], ["O", 0.8941, 0.7627, 0.5984], ["Ti", 0.1552, 0.1414, 0.9148], ["Dy", 0.3045, 0.9196, 0.5531], ["Ti", 0.3585, 0.8945, 0.9233], ["O", 0.276, 0.951, 0.6331], ["O", 0.4293, 0.7863, 0.7982], ["Ti", 0.9961, 0.7035, 0.6383], ["O", 0.4336, 0.808, 0.6035], ["O", 0.6494, 0.0516, 0.9716], ["O", 0.2741, 0.1244, 0.5768], ["Ti", 0.0104, 0.4174, 0.9219], ["O", 0.1025, 0.6383, 0.5967], ["O", 0.3215, 0.2187, 0.6555], ["Ti", 0.2669, 0.1684, 0.7999], ["Ti", 0.7363, 0.1379, 0.7123], ["O", 0.0573, 0.2831, 0.8908], ["O", 0.9921, 0.2785, 0.5541], ["O", 0.1763, 0.7499, 0.5196], ["Ti", 0.8902, 0.9328, 0.9032], ["O", 0.0142, 0.9721, 0.7502], ["O", 0.2605, 0.8472, 0.719], ["O", 0.5041, 0.6513, 0.671], ["O", 0.2107, 0.0856, 0.85], ["O", 0.9007, 0.1857, 0.7229], ["Dy", 0.9639, 0.3159, 0.8297], ["O", 0.9331, 0.3683, 0.9685], ["O", 0.0315, 0.0251, 0.8896], ["Ti", 0.4993, 0.4907, 0.694], ["O", 0.0746, 0.5373, 0.4984], ["O", 0.9065, 0.7208, 0.507], ["O", 0.5242, 0.2203, 0.9366], ["O", 0.8941, 0.4535, 0.8805]]}, "definitions": "The barrier for holes is the channel's valence edge less the insulator's, and that for electrons is the insulator's conduction edge less the channel's. By our own rule, the glass's valence edge passes over one filled level for every 20 anions, which in oxides usually puts it 0.2 to 0.7 eV under the highest, and with nitrogen can put it further. Its conduction edge passes over up to as many empty levels that are spread over fewer than ten atoms.", "run_times": ["r²SCAN and HSE06 on the channel's crystal in our DFT code (8 atoms): 49 s on 16 vCPUs (AMD EPYC).", "melt, quench and vibrations of the glass with PET-MAD, 6 runs (106 atoms): 1,213 to 2,264 s each on 4 vCPUs (AMD EPYC, Intel Xeon).", "r²SCAN relaxation of the glass in our DFT code, 6 runs (106 atoms): 212 to 437 s each on 16 vCPUs (AMD EPYC, Intel Xeon).", "levels of the glass in our DFT code, once with HSE06 and twice with dielectric-dependent PBE0, 6 runs (106 atoms): 451 to 888 s each on 16 vCPUs (AMD EPYC, Intel Xeon).", "melt and quench of the insulator on the channel with PET-MAD, 10 runs (224 atoms): 510 to 1,160 s each on 16 vCPUs (AMD EPYC, Intel Xeon).", "r²SCAN relaxation of the stack in our DFT code, 10 runs (224 atoms): 182 to 476 s each on 16 vCPUs (AMD EPYC, Intel Xeon)."]}